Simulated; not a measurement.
{"formula": "C6H2F4", "space_group": "P2_1/c", "property": "relaxed structure and formation energy", "method": {"name": "r²SCAN+rVV10", "program": "dft", "known_error": "On molecular and organic crystals with hydrogen in our tests, none with a Hubbard U, it put 14 formation energies 0.1 eV per atom below their measured enthalpies, and made volumes 5% too small, on average. Its competing phases and elements may have used any of our builds. Put on one zero, their energies agreed within 0.13 meV per atom in nine of ten, but about one magnetic run in fifty ended in another state."}, "notes": ["A learned potential took the relaxation's first steps, and DFT finished it. No distortion of lower symmetry was looked for, except any that an order of spins or orbitals brings, so the crystal may be unstable against one.", "The hull is built from a list of measured and predicted phases of these elements, in the same method. Most of those were relaxed by a learned potential and then loosely by DFT, which in a few left the potential's cell as it was.", "The cohesive energy is relative to free atoms, and not to free molecules.", "An organic compound can lie far above the hull and still keep, since its bonds change only over high barriers.", "A label such as C1 counts that element's sites, in the structure's order.", "The formation energy is relative to graphite, H₂ molecules and F₂ molecules.", "In a crystal of molecules, the gap in r²SCAN+rVV10 was typically 35 to 45% narrower than by G₀W₀ in our tests."], "values": {"formation_energy_eV_per_atom": -0.664, "energy_above_hull_meV_per_atom": 319, "cohesive_energy_eV_per_atom": 5.2, "band_gap_eV": 4.05, "gap_is_direct": false, "least_direct_gap_eV": 4.41, "density_g_per_cm3": 1.96, "volume_Å3_per_atom": 10.59, "magnetic_order": "none", "dimensions_of_bonding": 0, "is_polar": false, "nearest_neighbours_Å": {"C–H": 1.08, "C–F": 1.34}, "neighbours": {"C1": "1 F at 1.34 Å and 2 C at 1.38 and 1.39 Å", "C2": "1 H at 1.08 Å and 2 C at 1.38 Å (C–C–C 118°)", "C3": "1 F at 1.34 Å and 2 C at 1.38 and 1.39 Å", "H": "1 C at 1.08 Å", "F1": "1 C at 1.34 Å", "F2": "1 C at 1.34 Å"}, "lowest_mixture_of_other_formulas": [{"formula": "C", "share_of_atoms": 0.458}, {"formula": "HF", "space_group": "Cmc2_1", "share_of_atoms": 0.333, "formation_energy_eV_per_atom": -1.678, "structure_is_from": "our own calculations"}, {"formula": "CF4", "space_group": "C2/c", "share_of_atoms": 0.208, "formation_energy_eV_per_atom": -2.036, "structure_is_from": "the Materials Project"}], "energy_above_that_mixture_meV_per_atom": 319}, "measured": ["Measured at 135 K: a = 4.472 Å, b = 10.285 Å, c = 6.342 Å and β = 107.97° (Journal of the American Chemical Society, 1998; COD 4116823). The relaxed volume is 8.4% smaller. In the measured cell, the relaxed fractional coordinates put every atom but H within 0.12 Å of its measured place, and every H within 0.26 Å. A measured place of H is often rough, above all where it was found with X-rays, which hardly see H and put it too near the atom that it is bonded to.", "Measured: volume 11.81 Å³/atom (173 K, diffraction)."], "structure": {"cell": {"a": 4.431, "b": 9.899, "c": 6.029, "beta": 106.06}, "sites": [["C", "4e", 0.0967, 0.1317, 0.0095], ["C", "4e", 0.1826, 0.5966, 0.6486], ["C", "4e", 0.2781, 0.0366, 0.1564], ["H", "4e", 0.3229, 0.6714, 0.7624], ["F", "4e", 0.1965, 0.2397, 0.5215], ["F", "4e", 0.4496, 0.575, 0.1963]], "relaxed_in": "r²SCAN+rVV10", "before_relaxation": {"source": "a measured one from the Crystallography Open Database", "space_group": "P2_1/c", "cell": {"a": 4.472, "b": 10.285, "c": 6.342, "beta": 107.97}, "sites": [["C", "4e", 0.085, 0.1282, 0.006], ["C", "4e", 0.1916, 0.5894, 0.6504], ["C", "4e", 0.2738, 0.0406, 0.1537], ["H", "4e", 0.3236, 0.649, 0.7444], ["F", "4e", 0.1735, 0.2458, 0.5149], ["F", "4e", 0.457, 0.5827, 0.1994]]}}, "notes_on_the_results": {"notes": ["Its volume ends 8% smaller than in the measured structure from which it began. The calculation leaves out thermal and zero-point expansion.", "The strongest bonds, judged by their lengths, form separate C₆H₂F₄ groups, and the shortest contact between those is H–F at 2.27 Å. Between atoms other than H it is F–F at 2.82 Å.", "Another structure of this formula, a measured one (COD 7212333) in space group P2_1/c too, made of separate C₆H₂F₄ molecules whose atoms are bonded differently, lies 3 meV per atom above the crystal, which counts as a tie, and its volume is about 3% larger.", "No moments survive from a start with parallel spins.", "The band gap is indirect, from the zone-boundary point k = (0.5, 0.5, −0.5) to a point near k = (0.03, 0, 0.33). The least direct gap lies at a point near k = (0.04, 0.04, 0.27). Here k is in the reciprocal axes of the conventional cell."]}, "run_times": {"relaxation_and_ground_state": ["The learned potential PET-MAD, first guess at the structure, which DFT may not use (24 atoms): 18 s on 4 vCPUs (AMD EPYC).", "r²SCAN+rVV10 single point (24 atoms, 40 k-points, spin-polarised): 7 s on 16 vCPUs (AMD EPYC).", "r²SCAN+rVV10 relaxation, 3 runs (24 atoms): from 7 s (40 k-points, 2 steps) to 18 s (40 k-points, 14 steps) on 16 vCPUs (AMD EPYC), summing to 36 s.", "r²SCAN+rVV10 single point with band energies, 3 runs (24 atoms, 40 k-points): from 6 s (bands at 36 k-points) to 10 s (bands at 109 k-points) on 16 vCPUs (AMD EPYC), summing to 22 s.", "Together these used 19 vCPU-minutes."]}}